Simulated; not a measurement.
{"formula": "CrN2", "space_group": "P-6m2", "property": "spin–orbit splittings at the band edges", "method": {"name": "r²SCAN with spin–orbit coupling", "program": "dft", "known_error": "In our tests on 11 semiconductors with no atom heavier than tellurium, r²SCAN's split-off energies were typically 5% under the measured ones (in Carrier and Wei, arXiv:cond-mat/0403409), while its gaps are usually too narrow, and its spin splittings have had only one test against measurement (Sakano et al., arXiv:1205.3005)."}, "notes": ["The bands, and so the gap, were made self-consistent with spin–orbit coupling, with no atom moved."], "caution": "The crystal's structure or ground state is in some doubt; see the notes after the results.", "structure": {"cell": {"a": 2.707, "c": 3.678}, "sites": [["Cr", "1a", 0, 0, 0], ["N", "2h", "1/3", "2/3", 0.3169]], "relaxed_in": "r²SCAN", "starting_structure": "a calculated one from the Alexandria database"}, "values": {"r²SCAN_gap_without_the_coupling_eV": 0.58, "r²SCAN_gap_with_the_coupling_eV": 0.55, "valence_top_at": "H", "conduction_bottom_at": "K", "valence_spin_splitting_meV": 56, "conduction_spin_splitting_meV": 2}, "ground_state": {"method": "r²SCAN", "program": "dft", "energy_above_hull_meV_per_atom": 254, "magnetic_order": "none"}, "notes_on_the_results": {"notes": ["Without the coupling, neither edge is a threefold level that lies clear of the other bands, so no split-off energy is given.", "Spins at the valence edge: the band's two branches lie 56 meV apart, with their spins along [0 0 1]. The edge is a valley away from the k-points at which time reversal makes them meet, so it has no linear coefficient.", "Spins at the conduction edge: the band's two branches lie 2.0 meV apart. The edge is a valley away from the k-points at which time reversal makes them meet, so it has no linear coefficient. Of such points the band comes nearest to the edge at Γ, 360 meV higher, near which its branches part by 2αk, with α of 0.16 eV Å along [0 0 1] and next to nothing across it.", "The remaining notes are on the crystal's structure and ground state.", "Another structure of this formula, one built by analogy in space group P6_3/mmc, lies 18 meV per atom below the crystal.", "At its size, the gap in r²SCAN is typically 20 to 40% too narrow, by our tests, and can be under half the real one."]}, "run_times": {"this_property": ["r²SCAN+SOC single point with band energies (3 atoms, 800 k-points, with a search for the band edges over many further k-points): 10 s on 4 vCPUs (AMD EPYC)."]}}